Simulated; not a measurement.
{"formula": "Li3TeI", "space_group": "P2_1/m", "property": "orbital make-up of the electronic states", "method": {"name": "r²SCAN+rVV10, with Löwdin's projections of the states", "program": "our DFT code", "known_error": "In our tests on 61 crystals, our DFT code and VASP agreed within 0.05 eV on a centre and 1 point on a share nine times in ten, but another choice of orbitals often changes a share by 10 to 60% of itself, and typically moves a centre by 0.1 eV, or by 0.3 for an early metal's d and 0.7 for a metal's p."}, "notes": ["Our DFT code projects the states on free atoms' orbitals, made orthogonal by Löwdin's method, and our own script averages over energy, so counts and shares are approximate.", "A shell's centre is the mean energy of the middle 80% of its filled states, over all its element's atoms, and its marks are the means around their 10% and 90% points. Its count includes its share of the bonds, so a formally empty shell has one too.", "Energies are from the valence-band top, and states are counted down to −17 eV. A shell may have gaps between its marks, so its centre is a mean and needn't be a level. Weight in a distant band can pull a mark far out, and the centre too.", "The shares of the highest filled and the lowest empty state are means over any states that are degenerate with them. Those within 0.3 eV can differ, since a flatter band nearby can outweigh that state.", "These states are calculated without spin–orbit coupling, which would split I 5p and Te 5p.", "The remaining notes are on the crystal's structure and ground state.", "The gap in r²SCAN+rVV10 is typically 20 to 30% too narrow, by our tests.", "With spin–orbit coupling a gap in r²SCAN+rVV10 is usually too narrow, so it needn't be nearer the real one than the gap without."], "caution": "Some of these results are doubtful; see the notes after them.", "structure": {"cell": {"a": 7.745, "b": 4.563, "c": 7.972, "beta": 106.61}, "sites": [["Li", "2e", 0.108, 0.25, 0.1303], ["Li", "2e", 0.3682, 0.25, 0.8875], ["Li", "2e", 0.6331, 0.25, 0.6217], ["Te", "2e", 0.7432, 0.25, 0.9757], ["I", "2e", 0.2523, 0.25, 0.5113]], "relaxed_in": "r²SCAN+rVV10", "starting_structure": "a calculated one from the Alexandria database"}, "values": {"filled_shells": {"Te 5s": {"electrons_per_atom": 1.8, "centre_eV": -9.65, "lower_mark_eV": -9.8, "upper_mark_eV": -9.5}, "Te 5p": {"electrons_per_atom": 5.4, "centre_eV": -1.13, "lower_mark_eV": -2.3, "upper_mark_eV": -0.5}, "I 5p": {"electrons_per_atom": 5.6, "centre_eV": -2.62, "lower_mark_eV": -3.2, "upper_mark_eV": -1.7}}, "shares_within_0.3_eV_of_the_valence_band_top_percent": {"Te 5p": 96, "I 5p": 2, "the rest": 3}, "shares_within_0.3_eV_of_the_conduction_band_bottom_percent": {"Te 5p": 1, "the rest": 98}, "shares_of_the_highest_filled_state_percent": {"Te 5p": 97, "I 5p": 1, "the rest": 2}, "shares_of_the_lowest_empty_state_percent": {"Te 5p": 1, "the rest": 99}}, "ground_state": {"method": "r²SCAN+rVV10", "program": "our DFT code", "energy_above_hull_meV_per_atom": 37, "magnetic_order": "none"}, "notes_on_the_results": {"notes": ["The rest of the states lies in shells that aren't named, such as most elements' outer s, or in no orbital, as between the atoms. At the conduction-band bottom it is so large that the named shells are a poor description. Most metals' empty p shells aren't projected on, so their neighbours' counts and shares take in part of that weight."]}, "run_times": {"this_property": ["Our DFT code, r²SCAN+rVV10 single point with density of states (10 atoms, 96 k-points, 768-point k-mesh for the density of states): 21 s on 16 vCPUs (Intel Xeon)."]}}